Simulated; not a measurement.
{"formula": "ZnSiP2", "space_group": "I-42d", "property": "point defect", "of": {"defect": "O on P's site"}, "method": {"name": "HSE06 supercell at one k-point, with the atoms held where r²SCAN left them after a search in PBEsol, and corrected for its size", "program": "VASP 6.6.1, with our DFT code for the band gap and the permittivities, and pydefect 0.10.1 for the correction", "known_error": "Twenty donors' levels were 0.13 eV from measured ones on average, but the eight deeper than 0.1 eV were 0.3 off and the worst 1.2."}, "notes": ["Charges from +1 to −1 were calculated, in a supercell of 48 atoms whose images lie 10.0 Å apart. There, at one mean-value k-point, away from Γ, VASP relaxed eight defect structures with PBEsol, and then, with r²SCAN, the best at each charge that the defect held. A relaxation stops, often at its first step in the second functional, once it is predicted to gain under 4 meV more in the first or 8 meV in the second, and that gain is counted. One that runs out of steps may have up to 50 meV left. The size correction (after Kumagai and Oba) uses a static permittivity of 11.2 to 11.3 by axis.", "Only the nearest neighbours are listed, so longer bonds may be left out.", "The remaining notes are on the crystal's structure and ground state.", "The gap in r²SCAN is typically 20 to 30% too narrow, by our tests."], "structure": {"cell": {"a": 5.378, "c": 10.466}, "sites": [["Zn", "4a", 0, 0, 0], ["Si", "4b", 0, 0, 0.5], ["P", "8d", 0.2668, 0.25, 0.125]], "relaxed_in": "r²SCAN", "starting_structure": "a calculated one from the Open Quantum Materials Database"}, "values": {"host_band_gap_eV": 1.99, "stable_charges": [1, -1], "transition_levels": [{"charges": "+1/-1", "above_valence_band_eV": 1.62, "below_conduction_band_eV": 0.37}]}, "ground_state": {"method": "r²SCAN", "program": "our DFT code", "energy_above_hull_meV_per_atom": 0, "magnetic_order": "none"}, "notes_on_the_results": {"notes": ["VASP then ran HSE06 on three of the defect's structures and on the perfect cell, with the atoms held. Those are the states that were stable in r²SCAN or might become so, and the hybrid hasn't tested any other charge. The valence-band top is the perfect cell's highest level, moved by r²SCAN's step from its k-point to the true top, and the gap of 2.0 eV is HSE06's by our DFT code.", "As the Fermi level rises through the gap, the defect's charge goes from +1 to −1. (+1/−1) lies 1.62 eV above the valence-band top and 0.37 eV below the conduction-band bottom. It takes more than one electron at once (negative U), and there the charge 0 lies 0.33 eV higher.", "Counting from the valence-band top, the study from r²SCAN's energies, in the same gap, has (+1/−1) at 1.59 eV.", "At a charge of +1, it has 2 Si at 1.71 Å, where P had 2 Si at 2.26 Å and 2 Zn at 2.36 Å (of which 2 Zn are now 3.24 to 3.28 Å away), and lies 0.7 Å off the site. At a charge of −1, it has 1 Si at 1.64 Å and 2 Zn at 2.12 Å, where P had 2 Si at 2.26 Å and 2 Zn at 2.36 Å (of which 1 Si is now 2.92 Å away), and lies 0.8 Å off the site."]}, "run_times": {"this_property": ["Our DFT code, r²SCAN single point (8 atoms, 75 k-points): 4 s on 4 vCPUs (AMD EPYC).", "Our DFT code, HSE06 single point with band energies (8 atoms, 75 k-points, bands at 2 k-points): 25 s on 16 vCPUs (AMD EPYC).", "Our DFT code, r²SCAN single point with band energies (8 atoms, 147 k-points, bands at 4 k-points): 4 s on 4 vCPUs (AMD EPYC).", "Our DFT code, r²SCAN DFPT Γ-point phonons, permittivity and Born charges with their ground state (8 atoms, 5×5×5 k-mesh, further k-points of its own for the field's response): 18 s on 16 vCPUs (AMD EPYC).", "pydefect, finite-size charge corrections, 13 runs: 2 to 3 s each on 4 vCPUs (AMD EPYC), summing to 31 s.", "Its runs, timed or not, include those on the perfect crystal, and the semilocal search for the defect's structures."]}}